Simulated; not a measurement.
{"formula": "Cu3Cr4Te8", "space_group": "Imm2", "property": "orbital make-up of the electronic states", "method": {"name": "r²SCAN, with Löwdin's projections of the states", "program": "our DFT code", "known_error": "In our tests on 61 crystals, our DFT code and VASP agreed within 0.05 eV on a centre and 1 point on a share nine times in ten, but another choice of orbitals often changes a share by 10 to 60% of itself, and typically moves a centre by 0.1 eV, or by 0.3 for an early metal's d and 0.7 for a metal's p."}, "notes": ["Our DFT code projects the states on free atoms' orbitals, made orthogonal by Löwdin's method, and our own script averages over energy, so counts and shares are approximate.", "A shell's centre is the mean energy of the middle 80% of its filled states, over all its element's atoms, and its marks are the means around their 10% and 90% points. Its count includes its share of the bonds, so a formally empty shell has one too.", "Energies are from the Fermi level, and states are counted down to −12 eV, or −17 for Cr 3d, Te 5s and Te 5p. A shell may have gaps between its marks, so its centre is a mean and needn't be a level. Weight in a distant band can pull a mark far out, and the centre too.", "Densities of states are of both spins, and are converged to about 5%, except beside narrow peaks and in dips. Those at the Fermi level are averaged over about 0.1 eV, so beside a steep edge they take in its tail.", "The rest of the states lies in shells that aren't named, such as most elements' outer s, or in no orbital, as between the atoms. Most metals' empty p shells aren't projected on, so their neighbours' counts and shares take in part of that weight.", "These states are calculated without spin–orbit coupling, which would split Te 5p.", "The remaining notes are on the crystal's structure and ground state.", "r²SCAN can give a metal moments that are too large, or that the real one lacks, and can choose the wrong order."], "structure": {"cell": {"a": 8.043, "b": 8.063, "c": 11.248}, "sites": [["Cu", "2a", 0, 0, 0], ["Cu", "2a", 0, 0, 0.2275], ["Cu", "2b", 0, 0.5, 0.2521], ["Cr", "4c", 0.2562, 0, 0.3801], ["Cr", "4d", 0, 0.241, 0.6296], ["Te", "4c", 0.2367, 0, 0.622], ["Te", "4c", 0.277, 0, 0.1232], ["Te", "4d", 0, 0.2392, 0.3833], ["Te", "4d", 0, 0.2646, 0.8714]], "relaxed_in": "r²SCAN", "starting_structure": "a calculated one from the Materials Project"}, "values": {"filled_shells": {"Cu 3d": {"electrons_per_atom": 9.8, "centre_eV": -2.7, "lower_mark_eV": -4.0, "upper_mark_eV": -1.4}, "Cr 3d": {"electrons_per_atom": 4.9, "centre_eV": -2.24, "lower_mark_eV": -4.2, "upper_mark_eV": -1.2}, "Te 5s": {"electrons_per_atom": 1.8, "centre_eV": -11.43, "lower_mark_eV": -12.3, "upper_mark_eV": -8.7}, "Te 5p": {"electrons_per_atom": 4.5, "centre_eV": -3.03, "lower_mark_eV": -5.1, "upper_mark_eV": -1.0}}, "states_at_the_fermi_level_per_eV_per_atom": 0.22, "mean_states_per_eV_per_atom_in_ranges_from_the_fermi_level": {"−1.5 to 0 eV": 0.66, "−0.3 to 0 eV": 0.33, "0 to 0.3 eV": 0.16, "0 to 1.5 eV": 0.3}, "shares_at_the_fermi_level_percent": {"Te 5p": 70, "Cu 3d": 13, "Cr 3d": 12, "Te 5s": 1, "the rest": 5}, "states_at_the_fermi_level_per_eV_per_atom_of_its_element": {"Cu 3d": 0.14, "Cr 3d": 0.1, "Te 5s": 0.003, "Te 5p": 0.29}}, "ground_state": {"method": "r²SCAN", "program": "our DFT code", "energy_above_hull_meV_per_atom": 12, "magnetic_order": "ferromagnetic"}, "notes_on_the_results": {"notes": ["Within 1.5 eV of the Fermi level the density of states, per eV and atom and averaged over about 0.1 eV, is highest (1.39) at the lower end of that range. Within 1.5 eV of the Fermi level it is lowest (0.12) at +0.30 eV."]}, "run_times": {"this_property": ["Our DFT code, r²SCAN single point with density of states (15 atoms, 6×6×6 k-mesh, 12×12×12 k-mesh for the density of states, spin-polarised): 5.1 min on 16 vCPUs (AMD EPYC)."]}}